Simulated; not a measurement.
{"formula": "CaRh2Al2", "space_group": "P4/nmm", "property": "optical response and colour of a metal", "method": {"name": "r²SCAN", "program": "dft", "known_error": "In our tests on 21 metals, its reflectance near 633 nm missed the measured one by 4 percentage points in the median, but by 19 to 28 in copper, TiN and AuAl₂, and in an earlier test by 38 in VN."}, "notes": ["The spectrum is that of independent particles, without local fields or spin–orbit coupling. The free electrons' damping isn't calculated, but taken as 0.1 eV. The transitions between bands are smeared by 0.1 eV, and their lifetimes, which would smooth peaks and dips, are left out.", "A reflectance is a flat surface's at normal incidence, and the colour is that of its mirror reflection in daylight. They and ε are means over polarisations. The film is free-standing and has that mean ε, and the sunlight is AM1.5G. The sphere is far smaller than the wavelength, and a value for a range is a mean over photon energy.", "The lowest plasmon is taken as the first energy at which ε₁ rises through zero with an ε₂ under 2, or under 5 if that zero is sharp. The strongest peak of energy loss can lie far higher. Over 8 eV ε₁ often grazes zero, so the plasmon can be many eV wide, and another zero could have counted. Its energy hasn't been tested against measurement."], "values": {"unscreened_plasma_energy_of_free_electrons_eV": 3.84, "least_unscreened_plasma_energy_over_polarisations_eV": 2.65, "polarisation_of_plasmon_and_onset": "across c", "lowest_plasmon_eV": 13.81, "interband_onset_eV": null, "reflectance_percent": {"450 nm": 58, "550 nm": 60, "633 nm": 63, "650 nm": 62}, "permittivity_at_633_nm": {"ε1": -8.5, "ε2": 19}, "interband_ε2": {"0.5 eV": 85, "0.75 eV": 63, "1 eV": 36, "1.25 eV": 32, "1.5 eV": 24, "2 eV": 18, "3 eV": 9.1, "5 eV": 4.2}, "plasmonic_quality_−ε1/ε2_at_633_nm": 0.46, "colour_CIELAB": {"L*": 82, "a*": 1, "b*": 2, "C*": 3}, "sunlight_absorbed_by_an_opaque_piece_percent": 35, "daylight_through_a_10_nm_film_percent": 27, "width_of_hyperbolic_range_eV": 0.0, "absorption_of_a_small_sphere_in_water_um2_per_um3": {"400 to 700 nm": 20, "700 to 1350 nm": 5.1}, "mean_interband_ε2_from_800_to_2500_nm": 45}, "structure": {"origin_choice": 2, "cell": {"a": 4.278, "c": 9.831}, "sites": [["Ca", "2c", 0.25, 0.25, 0.2367], ["Rh", "2a", 0.75, 0.25, 0], ["Rh", "2c", 0.25, 0.25, 0.6279], ["Al", "2b", 0.75, 0.25, 0.5], ["Al", "2c", 0.25, 0.25, 0.8811]], "relaxed_in": "r²SCAN", "starting_structure": "a calculated one from the Open Quantum Materials Database"}, "ground_state": {"method": "r²SCAN", "program": "dft", "energy_above_hull_meV_per_atom": 89, "magnetic_order": "none"}, "notes_on_the_results": {"notes": ["The free electrons' plasma energy is 3.84 eV (4.3 across c and 2.7 along c). The plasmon is given for light polarised across c, where the crystal conducts best. That polarisation's ε₁ first rises through zero at 5.50 eV, but with an ε₂ of 3.2 that is too damped to count as a plasmon. With such a loss a zero counts only if its width is under a fifth of its energy, and this one's width is 2.34 eV. The lowest zero that is sharp, or has little loss, is the plasmon at 13.81 eV.", "For light polarised across c, the ε₂ of the transitions between bands is already over 1 at 0.3 eV, the lowest energy that is looked at, so no onset is given. A clear window, in which it stays under 1 just above the plasmon, is looked for only where the plasmon lies under 5 eV.", "At 633 nm, depending on the polarisation, it reflects 60% across c and 68% along c, a contrast of 7 points by the unrounded values.", "Between 0.5 and 5 eV, a small sphere of it in water absorbs with its most prominent peak at 4.41 eV, where its cross-section for each volume is 93 μm² per μm³ and ε is −1.7 + 4.0i. The sphere's plasmon needs ε₁ near −3.5 and a small ε₂.", "From 6.23 eV to 7.29 eV, ε₁ is negative for one polarisation and positive for another, and that is the widest of several such stretches. But to count as hyperbolic it has to be larger in size than ε₂ in both, and no such range is 0.05 eV wide. Within that stretch it comes nearest at 6.59 eV, where ε is 0.76 + 3.4i across c and −0.81 + 3.6i along c."]}, "run_times": {"this_property": ["r²SCAN single point with independent-particle optics (10 atoms, 294 k-points, 147-point k-mesh for the optics, 135 bands, k·p interpolation between the k-points): 65 s on 4 vCPUs (AMD EPYC)."]}}